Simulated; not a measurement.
{"material": "amorphous BTbO₃ on GaAs", "family": "amorphous insulators on silicon, germanium and other cubic channels", "design": {"channel": "GaAs", "host": "B", "guest": "Tb", "share": 0.5, "nitrogen": 0}, "what": "one cell of amorphous BTbO₃", "formula": "Tb22B22O66", "method": "Quenched from the melt with the learned potential PET-MAD, which also gave the vibrations, and relaxed with its cell in r²SCAN (our DFT code). The gap with vibrations is from one snapshot, so its difference from the gap at rest is noisy. A gap is at Γ. It passes over one filled level for every 20 anions, and up to as many empty ones that are spread over fewer than ten atoms. The optical permittivity is from r²SCAN in VASP.", "check_against_measurements": {"summary": "This method failed its check, against internal photoemission from one group on 12 channels and photoemission from seven groups on silicon. Between channels, a change in the insulator's conduction edge over the channel's valence edge was 0.68 eV off (root mean square), where 0.5 was allowed and predicting no change gives 0.70. A change of insulator was 0.69 eV off for electrons, against 0.64, and 0.87 for holes, against 0.92. Without silica, both were about twice as far off as predicting no change. Against internal photoemission, the conduction edges of insulators other than silica lay 0.5 eV too low on silicon, on average, and 0.5 eV too high on germanium. Barriers for holes were 0.7 eV too high on average, and Al₂O₃'s and HfO₂'s on silicon 0.9 to 2.3 eV too high. Nine of the alloy channels weren't compared, SiGe among them. The channel's gap, which the barrier for electrons subtracts, is unchecked, as are the density, the permittivity and the bonds.", "properties": {}}, "known_limit": "Where our DFT code holds a lanthanide's 4f shell in the core, it uses pslibrary's PAW files with an added f projector. That projector was set by agreement with VASP, so a repeat in VASP isn't wholly independent.", "caveats": ["The learned potential treated Tb as Y. DFT has Tb with its 4f shell in the core, so the edges leave out any 4f levels.", "By our own rule, a cell is partly crystallised if its cations' strongest Bragg peak is over half a perfect crystal's. Glassy ones have 0.15 to 0.4 of it, and some lie between.", "The hybrid's gaps of these glasses can miss those of real films by about 2 eV either way. Silica's is 9.9 eV against a measured 8.9 (Afanas'ev and Stesmans, 2000)."], "quench_ps": 14.1, "partly_crystallised": false, "density_g_cm3": 5.177, "optical_permittivity_zz": 2.893, "gap_ev": {"r2scan": 4.747, "hse06": 5.787, "dielectric_dependent_pbe0": 7.436, "dielectric_dependent_pbe0_with_vibrations": 7.182}, "cations": {"B": {"anions_around": 3.0, "median_bond_angstrom": 1.378}, "Tb": {"anions_around": 7.0, "median_bond_angstrom": 2.336}}, "largest_force_left_ev_angstrom": 0.038, "structure_from_learned_potential": {"lattice_angstrom": [[11.563, 0.0, 0.0], [0.0, 11.563, 0.0], [0.0, 0.0, 11.563]], "sites_fractional": [["Tb", 0.4579, 0.635, 0.365], ["O", 0.8713, 0.061, 0.4106], ["O", 0.1723, 0.1704, 0.4468], ["Tb", 0.1719, 0.689, 0.4982], ["B", 0.1939, 0.2601, 0.521], ["Tb", 0.9981, 0.4163, 0.6363], ["O", 0.4342, 0.1828, 0.8019], ["B", 0.9339, 0.8178, 0.3535], ["B", 0.6988, 0.0197, 0.8996], ["O", 0.6149, 0.8664, 0.6403], ["B", 0.4017, 0.5683, 0.6515], ["O", 0.9964, 0.879, 0.277], ["Tb", 0.7455, 0.826, 0.4831], ["B", 0.0897, 0.052, 0.0248], ["B", 0.6151, 0.0516, 0.3288], ["B", 0.608, 0.2789, 0.5273], ["O", 0.921, 0.3054, 0.5204], ["Tb", 0.0385, 0.616, 0.9128], ["B", 0.2915, 0.6871, 0.7977], ["O", 0.5114, 0.222, 0.4812], ["O", 0.3687, 0.7741, 0.8197], ["O", 0.3058, 0.6373, 0.6798], ["O", 0.014, 0.4158, 0.8463], ["Tb", 0.4845, 0.8886, 0.9335], ["O", 0.0571, 0.3567, 0.1357], ["O", 0.9435, 0.2521, 0.7526], ["B", 0.8833, 0.6257, 0.6814], ["O", 0.5607, 0.5117, 0.2721], ["O", 0.7096, 0.1073, 0.2823], ["O", 0.2726, 0.067, 0.7346], ["O", 0.1668, 0.8319, 0.6199], ["O", 0.3942, 0.9832, 0.5293], ["O", 0.2032, 0.9422, 0.3728], ["Tb", 0.0561, 0.0571, 0.311], ["Tb", 0.8653, 0.3295, 0.1406], ["Tb", 0.5526, 0.0639, 0.5849], ["O", 0.8724, 0.2879, 0.9384], ["O", 0.3978, 0.039, 0.0119], ["O", 0.4283, 0.2864, 0.9812], ["O", 0.1392, 0.6782, 0.3176], ["B", 0.0352, 0.8554, 0.9445], ["O", 0.2617, 0.2809, 0.8663], ["O", 0.9323, 0.5018, 0.0525], ["O", 0.6231, 0.393, 0.5186], ["Tb", 0.6854, 0.5481, 0.5897], ["Tb", 0.1197, 0.1648, 0.7899], ["O", 0.622, 0.978, 0.4225], ["O", 0.1095, 0.162, 0.9869], ["Tb", 0.1666, 0.8173, 0.1947], ["O", 0.075, 0.785, 0.0292], ["B", 0.039, 0.4648, 0.0838], ["O", 0.1496, 0.2816, 0.6259], ["O", 0.8327, 0.7614, 0.3201], ["B", 0.375, 0.255, 0.8807], ["O", 0.2956, 0.5315, 0.4392], ["O", 0.2829, 0.3336, 0.4785], ["Tb", 0.2035, 0.0029, 0.5571], ["O", 0.0562, 0.9749, 0.9359], ["O", 0.51, 0.0714, 0.2763], ["O", 0.5374, 0.3104, 0.2211], ["O", 0.3777, 0.4573, 0.6133], ["O", 0.3219, 0.1481, 0.1656], ["O", 0.9009, 0.1668, 0.2398], ["B", 0.4547, 0.7557, 0.1713], ["O", 0.7961, 0.9543, 0.647], ["O", 0.209, 0.6439, 0.8603], ["O", 0.0536, 0.5117, 0.4684], ["O", 0.0015, 0.6381, 0.69], ["O", 0.8349, 0.5201, 0.7074], ["B", 0.3401, 0.039, 0.1158], ["Tb", 0.4216, 0.8144, 0.6395], ["B", 0.7044, 0.9108, 0.7062], ["Tb", 0.7554, 0.5867, 0.3019], ["O", 0.6872, 0.9239, 0.8246], ["O", 0.6823, 0.2044, 0.589], ["B", 0.9453, 0.5064, 0.4131], ["Tb", 0.5415, 0.1683, 0.0855], ["O", 0.7733, 0.1106, 0.8739], ["B", 0.6023, 0.4081, 0.2343], ["O", 0.5267, 0.7876, 0.264], ["B", 0.7828, 0.2057, 0.9469], ["O", 0.8434, 0.5388, 0.4652], ["O", 0.1047, 0.0172, 0.1343], ["O", 0.9424, 0.4858, 0.2964], ["B", 0.3842, 0.0794, 0.7669], ["Tb", 0.9809, 0.8511, 0.6695], ["O", 0.8123, 0.715, 0.6446], ["B", 0.3175, 0.443, 0.5131], ["O", 0.6269, 0.0165, 0.9896], ["O", 0.1358, 0.5313, 0.0737], ["Tb", 0.1497, 0.4953, 0.2824], ["O", 0.3502, 0.7121, 0.2129], ["O", 0.6429, 0.6667, 0.445], ["O", 0.3214, 0.9378, 0.1702], ["O", 0.7171, 0.2278, 0.039], ["Tb", 0.3957, 0.913, 0.3481], ["O", 0.5065, 0.6167, 0.6519], ["O", 0.2834, 0.371, 0.234], ["O", 0.3628, 0.7591, 0.4708], ["B", 0.8261, 0.1124, 0.3138], ["Tb", 0.2349, 0.2989, 0.0649], ["B", 0.9426, 0.3243, 0.8469], ["O", 0.4888, 0.7637, 0.061], ["O", 0.0351, 0.0419, 0.6519], ["O", 0.4613, 0.9898, 0.7538], ["Tb", 0.8734, 0.1513, 0.5917], ["O", 0.7196, 0.4117, 0.2151], ["O", 0.9759, 0.8038, 0.8562], ["O", 0.952, 0.8218, 0.4732], ["Tb", 0.388, 0.2476, 0.3244]]}, "structure_after_r2scan": {"lattice_angstrom": [[11.401, -0.042, -0.464], [-0.042, 11.494, -0.054], [-0.464, -0.054, 11.744]], "sites_fractional": [["Tb", 0.4491, 0.631, 0.3732], ["O", 0.8696, 0.0633, 0.3996], ["O", 0.1477, 0.1731, 0.443], ["Tb", 0.1627, 0.6873, 0.5008], ["B", 0.183, 0.2614, 0.5163], ["Tb", 0.002, 0.4185, 0.6358], ["O", 0.4484, 0.1813, 0.8283], ["B", 0.9278, 0.8204, 0.3514], ["B", 0.704, 0.0112, 0.8986], ["O", 0.6164, 0.8627, 0.6382], ["B", 0.4025, 0.5642, 0.6548], ["O", 0.9844, 0.8752, 0.2707], ["Tb", 0.7419, 0.8311, 0.4801], ["B", 0.0866, 0.0494, 0.0153], ["B", 0.6093, 0.0548, 0.3324], ["B", 0.6078, 0.284, 0.5357], ["O", 0.9133, 0.3121, 0.5149], ["Tb", 0.0414, 0.6047, 0.9065], ["B", 0.2933, 0.68, 0.7964], ["O", 0.5085, 0.2228, 0.49], ["O", 0.3713, 0.7691, 0.823], ["O", 0.3052, 0.6315, 0.6799], ["O", 0.0232, 0.4041, 0.8478], ["Tb", 0.479, 0.8858, 0.9471], ["O", 0.056, 0.3557, 0.1413], ["O", 0.94, 0.2467, 0.7474], ["B", 0.9042, 0.6373, 0.6642], ["O", 0.5523, 0.5046, 0.2851], ["O", 0.6976, 0.105, 0.2733], ["O", 0.2834, 0.0756, 0.7326], ["O", 0.1845, 0.8389, 0.6205], ["O", 0.3968, 0.9877, 0.5315], ["O", 0.1971, 0.9449, 0.3697], ["Tb", 0.0462, 0.0594, 0.2992], ["Tb", 0.8559, 0.346, 0.137], ["Tb", 0.5621, 0.0649, 0.596], ["O", 0.8689, 0.2916, 0.9287], ["O", 0.4016, 0.0369, 0.029], ["O", 0.435, 0.2892, 0.0005], ["O", 0.1313, 0.6685, 0.3145], ["B", 0.041, 0.8465, 0.9342], ["O", 0.2719, 0.2862, 0.8677], ["O", 0.9397, 0.506, 0.0483], ["O", 0.6192, 0.3993, 0.526], ["Tb", 0.6888, 0.5553, 0.6001], ["Tb", 0.1283, 0.1692, 0.7874], ["O", 0.6269, 0.9911, 0.4302], ["O", 0.1145, 0.1585, 0.9795], ["Tb", 0.155, 0.8145, 0.1977], ["O", 0.0748, 0.777, 0.0235], ["B", 0.0458, 0.4574, 0.0766], ["O", 0.1501, 0.2833, 0.6218], ["O", 0.8219, 0.762, 0.3231], ["B", 0.3852, 0.257, 0.8957], ["O", 0.2922, 0.5299, 0.448], ["O", 0.2737, 0.3305, 0.4743], ["Tb", 0.2057, 0.0111, 0.5521], ["O", 0.0659, 0.9661, 0.9253], ["O", 0.4992, 0.0718, 0.282], ["O", 0.5428, 0.3045, 0.2259], ["O", 0.3771, 0.45, 0.6201], ["O", 0.3103, 0.1514, 0.1663], ["O", 0.886, 0.1799, 0.238], ["B", 0.4532, 0.7592, 0.1858], ["O", 0.7971, 0.9589, 0.6492], ["O", 0.2125, 0.6345, 0.8545], ["O", 0.0544, 0.4959, 0.4649], ["O", 0.0223, 0.6452, 0.6507], ["O", 0.8608, 0.5395, 0.715], ["B", 0.3344, 0.0417, 0.123], ["Tb", 0.4163, 0.8169, 0.6453], ["B", 0.7109, 0.9073, 0.707], ["Tb", 0.7429, 0.5863, 0.3087], ["O", 0.7017, 0.915, 0.8239], ["O", 0.6891, 0.2125, 0.5967], ["B", 0.9374, 0.4895, 0.4157], ["Tb", 0.5545, 0.1608, 0.093], ["O", 0.7714, 0.1076, 0.8731], ["B", 0.5932, 0.4122, 0.2268], ["O", 0.5284, 0.7893, 0.2821], ["B", 0.7822, 0.2061, 0.941], ["O", 0.8447, 0.5342, 0.4705], ["O", 0.0804, 0.018, 0.1242], ["O", 0.9212, 0.4705, 0.2991], ["B", 0.3968, 0.0831, 0.7752], ["Tb", 0.9942, 0.859, 0.6655], ["O", 0.8261, 0.7244, 0.6329], ["B", 0.3141, 0.4377, 0.5178], ["O", 0.6365, 0.0058, 0.9868], ["O", 0.1494, 0.5068, 0.0524], ["Tb", 0.142, 0.4819, 0.2933], ["O", 0.3459, 0.7185, 0.2213], ["O", 0.6405, 0.6647, 0.4529], ["O", 0.3077, 0.9405, 0.1721], ["O", 0.7197, 0.2292, 0.0303], ["Tb", 0.3899, 0.9131, 0.3539], ["O", 0.5079, 0.6157, 0.6553], ["O", 0.2905, 0.3819, 0.2368], ["O", 0.3577, 0.7594, 0.4733], ["B", 0.818, 0.1183, 0.3061], ["Tb", 0.2377, 0.3111, 0.0615], ["B", 0.9427, 0.317, 0.8425], ["O", 0.485, 0.7658, 0.0789], ["O", 0.0415, 0.0461, 0.6474], ["O", 0.4718, 0.9918, 0.7607], ["Tb", 0.8761, 0.1506, 0.5803], ["O", 0.6983, 0.4353, 0.1809], ["O", 0.9848, 0.7917, 0.8413], ["O", 0.9588, 0.8306, 0.4686], ["Tb", 0.3928, 0.25, 0.3231]]}, "run_times": ["r²SCAN and HSE06 on the channel's crystal in our DFT code (8 atoms): 46 s on 16 vCPUs (Intel Xeon).", "melt, quench and vibrations of the glass with PET-MAD, 6 runs (110 atoms): 1,417 to 1,731 s each on 4 vCPUs (Intel Xeon).", "r²SCAN relaxation of the glass in our DFT code, 6 runs (110 atoms): 133 to 554 s each on 16 vCPUs (AMD EPYC, Intel Xeon).", "levels of the glass in our DFT code, once with HSE06 and twice with dielectric-dependent PBE0, 6 runs (110 atoms): 217 to 412 s each on 16 vCPUs (AMD EPYC).", "melt and quench of the insulator on the channel with PET-MAD, 10 runs (240 atoms): 623 to 1,440 s each on 16 vCPUs (AMD EPYC, Intel Xeon).", "r²SCAN relaxation of the stack in our DFT code, 10 runs (240 atoms): 239 to 449 s each on 16 vCPUs (AMD EPYC)."]}